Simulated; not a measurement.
{"formula": "Y6Pt2N", "space_group": "P2_1/c", "property": "plasma frequency and Fermi velocity", "method": {"name": "r²SCAN", "program": "The DFT code and BoltzTraP2 26.3.1", "known_error": "In our tests on 28 metals, its plasma frequencies missed the measured ones by 13% in the median and were mostly too high, most of all in the magnets Fe and FeSn, at 1.7 and 2.6 times the measured."}, "notes": ["BoltzTraP2 interpolated the bands from 2670 irreducible k-points. The sums over the Fermi surface are at 300 K, without spin–orbit coupling. The plasma frequency is Drude's, unscreened. All electrons are taken to have one mean free path λ, which isn't calculated. Correlations that make electrons heavier are left out."], "values": {"plasma_frequency_eV": 1.69, "rms_fermi_velocity_1e5_m_per_s": 1.58, "resistivity_times_mean_free_path_1e-16_ohm_m2": 29.5, "lowest_plasma_frequency_eV": 1.58, "highest_plasma_frequency_eV": 1.81, "resistivity_times_mean_free_path_along_best_axis_1e-16_ohm_m2": 24.7, "resistivity_times_mean_free_path_along_worst_axis_1e-16_ohm_m2": 35.3}, "structure": {"cell": {"a": 6.522, "b": 6.978, "c": 11.433, "beta": 123.54}, "sites": [["Y", "4e", 0.1282, 0.0334, 0.241], ["Y", "4e", 0.2403, 0.6989, 0.0587], ["Y", "4e", 0.3589, 0.1818, 0.056], ["Pt", "4e", 0.2898, 0.088, 0.7548], ["N", "2a", 0, 0, 0]], "relaxed_in": "r²SCAN", "starting_structure": "a calculated one from the Alexandria database"}, "ground_state": {"method": "r²SCAN", "program": "dft", "energy_above_hull_meV_per_atom": 24, "magnetic_order": "none"}, "notes_on_the_results": {"notes": ["The plasma frequency is 1.81 eV along b, 1.67 at 7° from the normal to the ab plane and 1.58 at 7° from a, with a root mean square of 1.69. On their own k-mesh, these sums have 1.05 states per eV and atom at the Fermi level.", "The resistivity times λ is 24.7 × 10⁻¹⁶ Ω m² along b, 30.4 at 3° from the normal to the ab plane and 35.3 at 3° from a, with a harmonic mean of 29.5."]}, "run_times": {"this_property": ["r²SCAN single point with band energies, 12 runs (18 atoms, 96 k-points): from 14 s (bands at 57 k-points) to 81 s (bands at 890 k-points) on 16 vCPUs (AMD EPYC), summing to 8.6 min.", "BoltzTraP2, band interpolation and Boltzmann transport, 5 runs (18 atoms, 10 bands): from 3 s (57 irreducible k-points) to 41 s (2,670 irreducible k-points) on 4 vCPUs (AMD EPYC), summing to 57 s.", "Together these used 2.4 vCPU-hours."]}}